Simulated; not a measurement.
{"formula": "SrCaP2", "space_group": "P-62m", "property": "band gap under pressure", "method": {"name": "r²SCAN+rVV10, from cells of slightly less and more volume with the shape and atoms relaxed, at 0 K", "program": "dft", "known_error": "In our tests of r²SCAN on nine mostly stiff crystals without moments, the gap's dE/d ln V was on average 1.0 eV from the measured one and its dE/dP 7 meV per GPa, though a soft crystal's error per GPa can be many times that."}, "caution": "Some of these results are doubtful; see the notes after them.", "values": {"gap_slope_with_pressure_meV_per_GPa": 1.4, "gap_slope_with_log_volume_eV": -0.08, "least_direct_gap_slope_with_log_volume_eV": 0.34, "hydrostatic_bulk_modulus_GPa": 53.9}, "structure": {"cell": {"a": 7.794, "c": 5.924}, "sites": [["Sr", "3f", 0.3618, 0, 0], ["Ca", "3g", 0.6927, 0, 0.5], ["P", "2e", 0, 0, 0.194], ["P", "4h", "1/3", "2/3", 0.3093]], "relaxed_in": "r²SCAN+rVV10", "starting_structure": "a calculated one, made by putting other elements into a structure from the Materials Project or the Crystallography Open Database and relaxing it with the learned potential PET-OMat"}, "ground_state": {"method": "r²SCAN+rVV10", "program": "dft", "energy_above_hull_meV_per_atom": 0, "band_gap_eV": 0.71, "magnetic_order": "none"}, "notes_on_the_results": {"notes": ["With 2% less and more volume (steps of 0.02 in ln V), and the shape and atoms relaxed, the pressure changes by +1.12 and −1.03 GPa, which is a bulk modulus of 53.9 GPa. Each 1% of volume changes a by 0.34% and c by 0.32%.", "The r²SCAN+rVV10 gap changes by 0 meV when squeezed and by −3 meV when stretched, so dE/d ln V is −0.08 eV and dE/dP is 1.4 meV per GPa. The two sides differ, so that slope is rough.", "The least direct gap changes by −7 meV when squeezed and by +6 meV when stretched, so its dE/d ln V is 0.34 eV and its dE/dP is −6.4 meV per GPa.", "A slope of under 1 eV in the volume is within the method's error, so even its sign is unsure.", "The remaining notes are on the crystal's structure and ground state.", "At its size, the gap in r²SCAN+rVV10 is typically 20 to 40% too narrow, by our tests, and can be under half the real one."]}, "run_times": {"this_property": ["r²SCAN+rVV10 relaxation in a fixed cell, 5 runs (12 atoms, 175 k-points): from 9 s (1 step) to 20 s (4 steps) on 16 vCPUs (AMD EPYC), summing to 78 s.", "r²SCAN+rVV10 single point with band energies, 2 runs (12 atoms, 96 k-points, bands at 30 k-points): 23 to 24 s each on 4 vCPUs (AMD EPYC).", "r²SCAN+rVV10 single point with band energies (12 atoms, 96 k-points, bands at 30 k-points): 10 s on 16 vCPUs (AMD EPYC).", "Together these used 27 vCPU-minutes."]}}